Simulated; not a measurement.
{"formula": "PtIrTe6", "space_group": "R-3", "property": "optical response and colour of a metal", "method": {"name": "r²SCAN+rVV10", "program": "dft", "known_error": "In our tests on 21 metals, its reflectance near 633 nm missed the measured one by 4 percentage points in the median, but by 19 to 28 in copper, TiN and AuAl₂, and in an earlier test by 38 in VN."}, "notes": ["The spectrum is that of independent particles, without local fields or spin–orbit coupling. The free electrons' damping isn't calculated, but taken as 0.1 eV. The transitions between bands are smeared by 0.1 eV, and their lifetimes, which would smooth peaks and dips, are left out.", "A reflectance is a flat surface's at normal incidence, and the colour is that of its mirror reflection in daylight. They and ε are means over polarisations. The film is free-standing and has that mean ε, and the sunlight is AM1.5G. The sphere is far smaller than the wavelength, and a value for a range is a mean over photon energy.", "The lowest plasmon is taken as the first energy at which ε₁ rises through zero with an ε₂ under 2, or under 5 if that zero is sharp. The strongest peak of energy loss can lie far higher. Over 8 eV ε₁ often grazes zero, so the plasmon can be many eV wide, and another zero could have counted. Its energy hasn't been tested against measurement."], "values": {"unscreened_plasma_energy_of_free_electrons_eV": 3.64, "least_unscreened_plasma_energy_over_polarisations_eV": 2.83, "polarisation_of_plasmon_and_onset": "along c", "lowest_plasmon_eV": 18.18, "interband_onset_eV": null, "reflectance_percent": {"450 nm": 59, "550 nm": 63, "633 nm": 59, "650 nm": 59}, "permittivity_at_633_nm": {"ε1": 6.2, "ε2": 29}, "interband_ε2": {"0.5 eV": 45, "0.75 eV": 35, "1 eV": 36, "1.25 eV": 34, "1.5 eV": 29, "2 eV": 29, "3 eV": 19, "5 eV": 6.6}, "colour_CIELAB": {"L*": 83, "a*": -2, "b*": 2, "C*": 3}, "sunlight_absorbed_by_an_opaque_piece_percent": 40, "daylight_through_a_10_nm_film_percent": 15, "width_of_hyperbolic_range_eV": 0.0, "absorption_of_a_small_sphere_in_water_um2_per_um3": {"400 to 700 nm": 11, "700 to 1350 nm": 3.6}, "mean_interband_ε2_from_800_to_2500_nm": 35}, "structure": {"cell": {"a": 6.579, "c": 16.162}, "sites": [["Pt", "3a", 0, 0, 0], ["Ir", "3b", 0, 0, 0.5], ["Te", "18f", 0.0055, 0.3029, 0.2499]], "relaxed_in": "r²SCAN+rVV10", "starting_structure": "a calculated one from the Alexandria database"}, "ground_state": {"method": "r²SCAN+rVV10", "program": "dft", "energy_above_hull_meV_per_atom": 85, "magnetic_order": "none"}, "notes_on_the_results": {"notes": ["The free electrons' plasma energy is 3.64 eV (2.8 across c and 4.9 along c). The plasmon is given for light polarised along c, where the crystal conducts best. With the transitions between bands, the lowest plasmon lies at 18.18 eV, where that polarisation's ε₁ rises through zero and ε₂, with the free electrons' part, is 0.54.", "Up to 8 eV, the mean ε₂ of the transitions between bands has a local peak of 44 at 0.5 eV. For light polarised along c, the ε₂ of the transitions between bands is already over 1 at 0.3 eV, the lowest energy that is looked at, so no onset is given. A clear window, in which it stays under 1 just above the plasmon, is looked for only where the plasmon lies under 5 eV.", "At 633 nm, by axis, ε is 14 + 30i across c and −10 + 26i along c. Depending on the polarisation, it reflects 56% across c and 66% along c, a contrast of 10 points.", "The absorption of a small sphere of it in water has no strong, clear peak between 0.5 and 5 eV, but rises to 76 μm² per μm³ by 5 eV. The sphere's plasmon needs ε₁ near −3.5 and a small ε₂.", "From 0.40 eV to 2.33 eV, ε₁ is negative for one polarisation and positive for another. But to count as hyperbolic it has to be larger in size than ε₂ in both, and no such range is 0.05 eV wide. Within that stretch it comes nearest at 2.03 eV, where ε is 13 + 32i across c and −10 + 25i along c."]}, "run_times": {"this_property": ["r²SCAN+rVV10 single point with independent-particle optics (8 atoms, 324 k-points, 134 bands, k·p interpolation between the k-points): 2.0 min on 4 vCPUs (AMD EPYC)."]}}